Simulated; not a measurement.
{"formula": "Ag2WO4", "space_group": "Pnnm", "property": "the electronic and static permittivities, Born charges and optical vibrations at Γ", "method": {"name": "the dielectric response, starting from the crystal as relaxed in HSE06", "program": "our DFT code", "run_in": "HSE06", "as_run": ["Our DFT code calculated the response to a field and the vibrations at Γ by perturbation theory in HSE06, for the relaxed crystal. The force constants come from a coarser k-mesh than usual, and are corrected by the change that r²SCAN shows between the two."], "by_quantity": ["birefringence: HSE06, of the electrons alone, at long wavelengths; in size", "refractive index: HSE06, of the electrons alone, at long wavelengths"], "in_general": "Perturbation theory gives the electronic permittivity and, except in most magnets, the Born charges. Where it can't take the ground state's functional, another stands in. Harmonic vibrations give the ions' part. Against measurements, r²SCAN's electronic permittivity was typically 5% off (HSE06's 2%), at worst 31% high or 66% low, and the top frequency 3%. Across 120 crystals, r²SCAN's static permittivity was typically 4% off below 20, and 21% above. Our DFT code gives the electrons' response and force constants. A repeat uses VASP. Our own scripts take slopes where runs give only forces or Berry phases, impose symmetry and sum rules, find the modes, and apply Gonze and Lee's formulas."}, "notes": ["Our DFT code calculated the response to a field and the vibrations at Γ by perturbation theory in HSE06, for the relaxed crystal. The force constants come from a coarser k-mesh than usual, and are corrected by the change that r²SCAN shows between the two."], "caution": "Some of these results are doubtful; see the notes after them.", "values": {"electronic_permittivity": 4.32, "static_permittivity": null, "refractive_index": 2.078, "birefringence": 0.065, "lowest_optical_vibration_at_Γ_in_cm⁻¹": -24, "highest_vibration_at_Γ_without_the_longitudinal_shift_in_cm⁻¹": 923, "highest_vibration_at_Γ_with_the_longitudinal_shift_in_cm⁻¹": 927}, "structure": {"cell": {"a": 5.931, "b": 10.569, "c": 12.794}, "sites": [["Ag", "2a", 0, 0, 0], ["Ag", "2c", 0, 0.5, 0], ["Ag", "4e", 0, 0, 0.3091], ["Ag", "8h", 0.0025, 0.2489, 0.1686], ["W", "4f", 0, 0.5, 0.3613], ["W", "4g", 0.4946, 0.2602, 0], ["O", "4g", 0.2544, 0.362, 0], ["O", "4g", 0.3449, 0.9132, 0], ["O", "8h", 0.1576, 0.181, 0.393], ["O", "8h", 0.1842, 0.6407, 0.3943], ["O", "8h", 0.1896, 0.4226, 0.2755]], "relaxed_in": "HSE06", "starting_structure": "a calculated one from the Materials Project"}, "notes_on_the_results": {"notes": ["Electronic permittivity ε∞, with the ions held: 4.48 along a, 4.28 along b and 4.20 along c, with a mean of 4.32. Well below the gap and above the vibrations, the mean gives a refractive index of 2.078, and the birefringence is 0.065.", "Born charges in e, as means over directions, with their range over an element's sites: Ag +1.27 to +1.49, W +5.77 to +5.98, O −2.38 to −2.04.", "The static permittivity is too unsure to count as a result. A vibration at Γ is imaginary, at 24i cm⁻¹, so in HSE06 the crystal would distort, unless zero-point motion or heat holds it. The ions' response holds only at a minimum. Moving the atoms along the vibration at 24i cm⁻¹ would lower the space group to P2_1/c. As calculated, the static permittivity would be 13.6 along a, 21.3 along b and 27.0 along c, with a mean of 20.6.", "Optical vibrations at Γ, without the longitudinal shift, run from 24i to 923 cm⁻¹, and number 165. Other imaginary ones lie at 21i cm⁻¹. The lowest one's kinetic energy is 39% W, 35% O and 26% Ag, and the highest one's 96% O. With the field that a long polar wave brings, the highest frequency in any direction is 927 cm⁻¹.", "By site, the lowest vibration's kinetic energy is 24% W2, 22% Ag3, 15% O3, 15% W1 and 13% O5."], "on_the_method": {"caveats": ["The static permittivity is too unsure to count as a result. A vibration at Γ is imaginary, at 24i cm⁻¹, so in HSE06 the crystal would distort, unless zero-point motion or heat holds it.", "Other imaginary ones lie at 21i cm⁻¹."]}}, "run_times": {"this_calculation": ["Our DFT code, HSE06 DFPT Γ-point phonons with their ground state (56 atoms, 6 k-points): 28 min on 32 vCPUs (AMD EPYC).", "Our DFT code, r²SCAN DFPT Γ-point phonons with their ground state, 2 runs (56 atoms): 3.1 min (6 k-points) and 7.4 min (24 k-points) on 16 vCPUs (AMD EPYC).", "Our DFT code, HSE06 single point (56 atoms, 8 k-points): 57 s on 16 vCPUs (AMD EPYC).", "Our DFT code, HSE06 DFPT permittivity and Born charges with their ground state (56 atoms, 8 k-points): 21 min on 32 vCPUs (AMD EPYC).", "Together these used 29 vCPU-hours."]}}